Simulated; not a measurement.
{"material": "monolayer PdSe₂ on VTe₂", "family": "contacts to monolayer semiconductors", "design": {"channel": "PdSe2", "contact": "VTe2", "face": null}, "system": "monolayer PdSe₂ on VTe₂", "channel": "PdSe₂", "contact": "VTe₂", "contact_structure": "1T", "contact_face": "(0001)", "method": "One unstrained sheet on a slab of the contact, relaxed in r²SCAN+rVV10 by our DFT code, with 0.1 eV of Gaussian smearing, from a structure that the learned potential PET-MAD had chosen and relaxed. The free sheet's HSE06 band edges, with spin–orbit shifts from r²SCAN in VASP, are placed by the electrostatic potential at the sheet's innermost atoms. The values are the cells' weighted mean.", "check_against_measurements": {"summary": "Against published spectra of 18 monolayers on clean conductors (such as those of Bruix et al.), hole barriers were 0.20 eV off (root mean square, and 0.64 at worst), and the change from one channel to another 0.13 eV off, while three monolayer transistors' electron barriers (Xing et al. and Liu et al.) were 0.16 to 0.63 eV under the calculated ones. The change from one contact to another is much less sure: in those spectra it was 0.23 eV off, no better than predicting no change (0.20), and in devices, mostly of thicker flakes that were calculated as one sheet, it was 0.34 eV off against 0.42, a gain that rests on one laboratory's series, with only 5 of 14 large calculated changes measured at half their size or more. One more measured contact gave no result, as its relaxation didn't settle. A later comparison, with one spectrum each of MoSSe, WSSe, PtTe₂, phosphorene, arsenene and PbI₂ (such as that of Sakano et al.), was worse: their hole barriers were 0.38 eV off (0.73 for phosphorene), and a change of channel 0.41 eV, against 0.73 for predicting none. Beyond those, only the dichalcogenides of Mo and W, PtSe₂, InSe and GaSe were compared. The other properties, the metallic compounds and most of the other contacts weren't.", "properties": {"electron barrier": {"bar": "missed, with an error of 0.23 eV in a change of contact in spectra, against 0.20 for predicting no change, though it met the bar in devices and, over all the spectra, for a change of channel", "least_change_taken_as_resolved": "0.45 eV"}, "hole barrier": {"bar": "missed, with an error of 0.23 eV in a change of contact in spectra, against 0.20 for predicting no change, though it met the bar in devices and, over all the spectra, for a change of channel", "least_change_taken_as_resolved": "0.45 eV"}}, "failed": {"a barrier's change between two contacts, against spectra": "an error in a change of 0.23 eV, against a bar of 0.40 and 0.20 for predicting no change, though it beat that against devices"}}, "limits": "This is an ideal, clean and static contact to an undoped sheet, unlike a metal that is evaporated straight onto one. The free sheet's edges are moved rigidly, which leaves out the contact's screening of the gap and the mixing of their states. Barriers read from transistors can be far lower. Only pure Fe, Co and Ni have spin, and no charge density wave is looked for, though a contact's free top layer can relax into one. The sheet can shift one thin slab's work function by up to about 0.3 eV.", "definitions": "The electron barrier is the sheet's conduction edge less the Fermi level, and the hole barrier the Fermi level less its valence edge. The spacing is between the two facing planes of atoms. The work of separation parts the two without letting either relax.", "free_sheet": {"structure": "pentagonal", "lattice_A": [5.642, 5.847], "ionisation_energy_eV": 5.971, "electron_affinity_eV": 3.726}, "values": {"electron_barrier_eV": 1.135, "hole_barrier_eV": 1.11, "work_function_of_slab_underside_eV": 4.825, "vacuum_level_change_on_adding_sheet_eV": 0.069, "rigid_work_of_separation_J_per_m2": 0.282, "spacing_between_outer_planes_A": 3.353}, "cells": [{"contact_thickness": "2 layers", "contact_strains": [0.0047, -0.0188], "area_A2": 164.92, "weight": 0.756, "values": {"electron_barrier_eV": 1.122, "hole_barrier_eV": 1.123, "work_function_of_slab_underside_eV": 4.801, "vacuum_level_change_on_adding_sheet_eV": 0.08, "rigid_work_of_separation_J_per_m2": 0.283, "spacing_between_outer_planes_A": 3.36}, "largest_force_eV_per_A": 0.027, "structure_from_learned_potential": {"cell_A": [[-11.283, 5.847, 0.0], [-5.642, -11.693, 0.0], [0.0, 0.0, 29.388]], "symbols": ["Se", "Se", "Pd", "Pd", "Se", "Se", "Se", "Se", "Pd", "Pd", "Se", "Se", "Se", "Se", "Pd", "Pd", "Se", "Se", "Se", "Se", "Pd", "Pd", "Se", "Se", "Se", "Se", "Pd", "Pd", "Se", "Se", "Te", "Te", "Te", "Te", "Te", "Te", "Te", "Te", "Te", "Te", "Te", "Te", "Te", "Te", "Te", "V", "V", "V", "V", "V", "V", "V", "V", "V", "V", "V", "V", "V", "V", "V", "Te", "Te", "Te", "Te", "Te", "Te", "Te", "Te", "Te", "Te", "Te", "Te", "Te", "Te", "Te", "Te", "Te", "Te", "Te", "Te", "Te", "Te", "Te", "Te", "Te", "Te", "Te", "Te", "Te", "Te", "V", "V", "V", "V", "V", "V", "V", "V", "V", "V", "V", "V", "V", "V", "V", "Te", "Te", "Te", "Te", "Te", "Te", "Te", "Te", "Te", "Te", "Te", "Te", "Te", "Te", "Te"], "positions_A": [[-21.19, -6.349, 22.388], [-19.588, -3.408, 22.386], [-18.979, -5.635, 21.598], [-16.137, -2.712, 21.628], [-18.367, -2.033, 20.889], [-16.754, -4.935, 20.881], [-21.23, -0.495, 22.325], [-19.628, 2.443, 22.384], [-18.996, 0.205, 21.62], [-16.146, 3.114, 21.584], [-18.388, 3.766, 20.86], [-16.767, 0.864, 20.881], [-15.526, -6.363, 22.313], [-13.901, -3.428, 22.335], [-13.327, -5.659, 21.496], [-10.527, -2.722, 21.487], [-12.772, -2.065, 20.755], [-11.1, -4.978, 20.761], [-15.516, -0.476, 22.382], [-13.906, 2.435, 22.288], [-13.339, 0.205, 21.485], [-10.513, 3.132, 21.459], [-12.749, 3.842, 20.77], [-11.133, 0.892, 20.686], [-9.936, -0.47, 22.216], [-8.297, 2.431, 22.23], [-7.696, 0.191, 21.489], [-4.858, 3.107, 21.536], [-7.058, 3.793, 20.739], [-5.429, 0.837, 20.816], [0.016, 0.003, 17.385], [-3.368, -1.139, 17.394], [-4.085, -4.629, 17.408], [-4.85, -8.153, 17.454], [-6.008, 1.204, 17.364], [-6.719, -2.289, 17.366], [-7.485, -5.807, 17.45], [-8.262, -9.345, 17.428], [-8.647, 3.526, 17.383], [-9.358, 0.035, 17.381], [-10.106, -3.456, 17.432], [-10.883, -6.999, 17.433], [-12.001, 2.363, 17.369], [-12.734, -1.116, 17.396], [-13.51, -4.654, 17.448], [-1.988, 0.415, 15.686], [-5.357, -0.748, 15.656], [-6.108, -4.274, 15.704], [-6.874, -7.783, 15.749], [-8.003, 1.59, 15.653], [-8.743, -1.926, 15.677], [-9.501, -5.435, 15.741], [-10.255, -8.934, 15.691], [-10.635, 3.92, 15.652], [-11.369, 0.411, 15.665], [-12.134, -3.103, 15.728], [-12.891, -6.606, 15.717], [-2.73, -3.089, 15.671], [-3.486, -6.604, 15.715], [-15.522, -4.265, 15.728], [-1.368, -1.53, 13.964], [-4.747, -2.72, 13.971], [-5.501, -6.232, 14.016], [-6.243, -9.709, 14.011], [-7.378, -0.373, 13.957], [-8.129, -3.896, 14.003], [-8.869, -7.374, 14.018], [-3.988, 0.816, 13.97], [-10.014, 1.968, 13.95], [-10.768, -1.559, 13.984], [-11.507, -5.047, 14.022], [-6.62, 3.159, 13.978], [-13.402, 0.788, 13.979], [-14.145, -2.713, 14.018], [-14.891, -6.196, 13.991], [0.0, 0.0, 10.424], [-3.385, -1.169, 10.424], [-4.137, -4.677, 10.424], [-4.889, -8.185, 10.424], [-6.018, 1.169, 10.424], [-6.77, -2.339, 10.424], [-7.522, -5.847, 10.424], [-8.274, -9.354, 10.424], [-8.65, 3.508, 10.424], [-9.403, 0.0, 10.424], [-10.155, -3.508, 10.424], [-10.907, -7.016, 10.424], [-12.035, 2.339, 10.424], [-12.788, -1.169, 10.424], [-13.54, -4.677, 10.424], [-2.006, 0.39, 8.715], [-5.391, -0.78, 8.715], [-6.143, -4.288, 8.715], [-6.895, -7.795, 8.715], [-8.024, 1.559, 8.715], [-8.776, -1.949, 8.715], [-9.528, -5.457, 8.715], [-10.28, -8.965, 8.715], [-10.656, 3.898, 8.715], [-11.408, 0.39, 8.715], [-12.161, -3.118, 8.715], [-12.913, -6.626, 8.715], [-2.758, -3.118, 8.715], [-3.51, -6.626, 8.715], [-15.546, -4.288, 8.715], [-1.379, -1.559, 7.0], [-4.764, -2.728, 7.0], [-5.516, -6.236, 7.0], [-6.268, -9.744, 7.0], [-7.397, -0.39, 7.0], [-8.149, -3.898, 7.0], [-8.901, -7.406, 7.0], [-4.012, 0.78, 7.0], [-10.029, 1.949, 7.0], [-10.782, -1.559, 7.0], [-11.534, -5.067, 7.0], [-6.644, 3.118, 7.0], [-13.414, 0.78, 7.0], [-14.167, -2.728, 7.0], [-14.919, -6.236, 7.0]]}, "structure_after_dft": {"cell_A": [[-11.283, 5.847, 0.0], [-5.642, -11.693, 0.0], [0.0, 0.0, 29.388]], "symbols": ["Se", "Se", "Pd", "Pd", "Se", "Se", "Se", "Se", "Pd", "Pd", "Se", "Se", "Se", "Se", "Pd", "Pd", "Se", "Se", "Se", "Se", "Pd", "Pd", "Se", "Se", "Se", "Se", "Pd", "Pd", "Se", "Se", "Te", "Te", "Te", "Te", "Te", "Te", "Te", "Te", "Te", "Te", "Te", "Te", "Te", "Te", "Te", "V", "V", "V", "V", "V", "V", "V", "V", "V", "V", "V", "V", "V", "V", "V", "Te", "Te", "Te", "Te", "Te", "Te", "Te", "Te", "Te", "Te", "Te", "Te", "Te", "Te", "Te", "Te", "Te", "Te", "Te", "Te", "Te", "Te", "Te", "Te", "Te", "Te", "Te", "Te", "Te", "Te", "V", "V", "V", "V", "V", "V", "V", "V", "V", "V", "V", "V", "V", "V", "V", "Te", "Te", "Te", "Te", "Te", "Te", "Te", "Te", "Te", "Te", "Te", "Te", "Te", "Te", "Te"], "positions_A": [[-21.176, -6.369, 22.314], [-19.597, -3.428, 22.313], [-18.977, -5.641, 21.516], [-16.137, -2.713, 21.555], [-18.365, -2.019, 20.829], [-16.768, -4.912, 20.784], [-21.229, -0.518, 22.271], [-19.642, 2.427, 22.342], [-19.002, 0.202, 21.576], [-16.148, 3.108, 21.516], [-18.392, 3.764, 20.802], [-16.789, 0.878, 20.808], [-15.524, -6.391, 22.179], [-13.916, -3.457, 22.265], [-13.328, -5.666, 21.403], [-10.527, -2.725, 21.44], [-12.764, -2.078, 20.681], [-11.096, -4.967, 20.71], [-15.5, -0.488, 22.285], [-13.906, 2.414, 22.18], [-13.336, 0.192, 21.381], [-10.518, 3.121, 21.316], [-12.752, 3.856, 20.663], [-11.136, 0.884, 20.567], [-9.933, -0.47, 22.138], [-8.313, 2.422, 22.093], [-7.695, 0.185, 21.402], [-4.856, 3.1, 21.462], [-7.034, 3.807, 20.627], [-5.427, 0.837, 20.737], [0.015, -0.01, 17.333], [-3.362, -1.12, 17.355], [-4.06, -4.611, 17.364], [-4.842, -8.151, 17.414], [-6.01, 1.229, 17.319], [-6.693, -2.274, 17.308], [-7.472, -5.802, 17.397], [-8.254, -9.342, 17.392], [-8.658, 3.527, 17.345], [-9.336, 0.043, 17.336], [-10.089, -3.44, 17.379], [-10.873, -6.989, 17.395], [-11.99, 2.366, 17.316], [-12.712, -1.092, 17.339], [-13.507, -4.647, 17.418], [-1.995, 0.421, 15.624], [-5.337, -0.692, 15.592], [-6.08, -4.277, 15.648], [-6.868, -7.804, 15.691], [-8.004, 1.612, 15.586], [-8.712, -1.914, 15.614], [-9.494, -5.434, 15.683], [-10.253, -8.91, 15.638], [-10.638, 3.908, 15.583], [-11.331, 0.429, 15.592], [-12.133, -3.1, 15.674], [-12.904, -6.6, 15.671], [-2.716, -3.048, 15.602], [-3.48, -6.593, 15.661], [-15.524, -4.276, 15.678], [-1.363, -1.518, 13.894], [-4.743, -2.706, 13.924], [-5.493, -6.238, 13.966], [-6.237, -9.712, 13.954], [-7.366, -0.36, 13.899], [-8.115, -3.899, 13.954], [-8.862, -7.369, 13.964], [-3.982, 0.841, 13.905], [-10.004, 1.974, 13.872], [-10.757, -1.564, 13.935], [-11.507, -5.047, 13.978], [-6.616, 3.177, 13.926], [-13.394, 0.793, 13.936], [-14.142, -2.714, 13.976], [-14.889, -6.194, 13.939], [0.0, 0.0, 10.54], [-3.385, -1.169, 10.54], [-4.137, -4.677, 10.54], [-4.889, -8.185, 10.54], [-6.018, 1.169, 10.54], [-6.77, -2.339, 10.54], [-7.522, -5.847, 10.54], [-8.274, -9.354, 10.54], [-8.65, 3.508, 10.54], [-9.403, 0.0, 10.54], [-10.155, -3.508, 10.54], [-10.907, -7.016, 10.54], [-12.035, 2.339, 10.54], [-12.788, -1.169, 10.54], [-13.54, -4.677, 10.54], [-2.006, 0.39, 8.84], [-5.391, -0.78, 8.84], [-6.143, -4.288, 8.84], [-6.895, -7.795, 8.84], [-8.024, 1.559, 8.84], [-8.776, -1.949, 8.84], [-9.528, -5.457, 8.84], [-10.28, -8.965, 8.84], [-10.656, 3.898, 8.84], [-11.408, 0.39, 8.84], [-12.161, -3.118, 8.84], [-12.913, -6.626, 8.84], [-2.758, -3.118, 8.84], [-3.51, -6.626, 8.84], [-15.546, -4.288, 8.84], [-1.379, -1.559, 7.112], [-4.764, -2.728, 7.112], [-5.516, -6.236, 7.112], [-6.268, -9.744, 7.112], [-7.397, -0.39, 7.112], [-8.149, -3.898, 7.112], [-8.901, -7.406, 7.112], [-4.012, 0.78, 7.112], [-10.029, 1.949, 7.112], [-10.782, -1.559, 7.112], [-11.534, -5.067, 7.112], [-6.644, 3.118, 7.112], [-13.414, 0.78, 7.112], [-14.167, -2.728, 7.112], [-14.919, -6.236, 7.112]]}}, {"contact_thickness": "2 layers", "contact_strains": [0.0409, 0.0028], "area_A2": 197.9, "weight": 0.244, "values": {"electron_barrier_eV": 1.177, "hole_barrier_eV": 1.068, "work_function_of_slab_underside_eV": 4.9, "vacuum_level_change_on_adding_sheet_eV": 0.037, "rigid_work_of_separation_J_per_m2": 0.281, "spacing_between_outer_planes_A": 3.329}, "largest_force_eV_per_A": 0.016, "structure_from_learned_potential": {"cell_A": [[5.642, 11.693, 0.0], [-11.283, 11.693, 0.0], [0.0, 0.0, 29.074]], "symbols": ["Se", "Se", "Pd", "Pd", "Se", "Se", "Se", "Se", "Pd", "Pd", "Se", "Se", "Se", "Se", "Pd", "Pd", "Se", "Se", "Se", "Se", "Pd", "Pd", "Se", "Se", "Se", "Se", "Pd", "Pd", "Se", "Se", "Se", "Se", "Pd", "Pd", "Se", "Se", "Te", "Te", "Te", "Te", "Te", "Te", "Te", "Te", "Te", "Te", "Te", "Te", "Te", "Te", "Te", "Te", "Te", "V", "V", "V", "V", "V", "V", "V", "V", "V", "V", "V", "V", "V", "V", "V", "V", "V", "Te", "Te", "Te", "Te", "Te", "Te", "Te", "Te", "Te", "Te", "Te", "Te", "Te", "Te", "Te", "Te", "Te", "Te", "Te", "Te", "Te", "Te", "Te", "Te", "Te", "Te", "Te", "Te", "Te", "Te", "Te", "Te", "Te", "Te", "V", "V", "V", "V", "V", "V", "V", "V", "V", "V", "V", "V", "V", "V", "V", "V", "V", "Te", "Te", "Te", "Te", "Te", "Te", "Te", "Te", "Te", "Te", "Te", "Te", "Te", "Te", "Te", "Te", "Te"], "positions_A": [[-5.512, 6.554, 22.074], [-3.923, 9.493, 21.967], [-3.337, 7.258, 21.178], [-0.493, 10.171, 21.11], [-2.733, 10.876, 20.454], [-1.136, 7.938, 20.356], [-5.585, 12.403, 21.946], [-3.995, 15.314, 22.032], [-3.347, 13.101, 21.231], [-0.491, 16.016, 21.287], [-2.728, 16.684, 20.58], [-1.106, 13.79, 20.529], [-5.621, 18.241, 21.889], [-3.984, 21.177, 21.993], [-3.362, 18.93, 21.258], [-0.515, 21.848, 21.203], [-2.757, 22.48, 20.435], [-1.117, 19.583, 20.57], [0.069, 0.716, 21.871], [1.708, 3.64, 21.786], [2.29, 1.377, 21.077], [5.12, 4.3, 21.095], [2.929, 4.978, 20.248], [4.525, 2.038, 20.375], [0.123, 6.551, 21.806], [1.742, 9.451, 21.797], [2.325, 7.233, 20.969], [5.126, 10.168, 21.086], [2.922, 10.87, 20.309], [4.57, 7.92, 20.283], [0.142, 12.373, 21.959], [1.761, 15.319, 21.95], [2.319, 13.097, 21.1], [5.129, 16.024, 21.033], [2.873, 16.712, 20.385], [4.534, 13.77, 20.318], [-6.334, 7.599, 17.02], [-7.633, 11.042, 17.045], [-8.985, 14.464, 17.119], [-0.024, 0.022, 17.126], [-1.38, 3.48, 17.102], [-2.715, 6.922, 17.077], [-4.036, 10.352, 17.031], [-5.309, 13.785, 17.038], [-6.652, 17.22, 17.099], [0.95, 6.227, 17.13], [-0.386, 9.678, 17.101], [-1.72, 13.104, 17.035], [-3.012, 16.54, 17.018], [-4.323, 19.974, 17.098], [3.279, 8.966, 17.11], [1.934, 12.429, 17.11], [0.608, 15.86, 17.08], [-4.341, 8.28, 15.361], [-5.669, 11.726, 15.35], [-6.999, 15.15, 15.424], [-9.329, 12.402, 15.426], [0.639, 4.143, 15.454], [-0.687, 7.583, 15.438], [-2.022, 11.019, 15.386], [-3.349, 14.474, 15.342], [-4.682, 17.917, 15.396], [2.952, 6.887, 15.448], [1.631, 10.339, 15.447], [0.302, 13.78, 15.403], [-1.018, 17.216, 15.362], [-8.002, 8.967, 15.382], [-5.999, 21.336, 15.446], [3.958, 13.077, 15.454], [-3.022, 4.835, 15.417], [-6.004, 9.646, 13.693], [-7.346, 13.1, 13.726], [-8.663, 16.525, 13.767], [0.3, 2.082, 13.77], [-1.006, 5.514, 13.763], [-2.321, 8.948, 13.722], [-3.665, 12.393, 13.687], [-5.022, 15.85, 13.714], [-6.346, 19.283, 13.755], [1.311, 8.268, 13.769], [-0.002, 11.702, 13.739], [-1.333, 15.144, 13.697], [-2.69, 18.594, 13.708], [-9.667, 10.342, 13.744], [3.629, 11.018, 13.773], [2.317, 14.453, 13.752], [-4.651, 6.198, 13.707], [-6.305, 7.566, 10.355], [-7.633, 11.005, 10.355], [-8.96, 14.444, 10.355], [0.0, 0.0, 10.355], [-1.327, 3.439, 10.355], [-2.655, 6.878, 10.355], [-3.982, 10.317, 10.355], [-5.31, 13.757, 10.355], [-6.637, 17.196, 10.355], [0.996, 6.19, 10.355], [-0.332, 9.63, 10.355], [-1.659, 13.069, 10.355], [-2.987, 16.508, 10.355], [-4.314, 19.947, 10.355], [3.319, 8.942, 10.355], [1.991, 12.381, 10.355], [0.664, 15.82, 10.355], [-4.314, 8.254, 8.684], [-5.642, 11.693, 8.684], [-6.969, 15.132, 8.684], [-9.292, 12.381, 8.684], [0.664, 4.127, 8.684], [-0.664, 7.566, 8.684], [-1.991, 11.005, 8.684], [-3.319, 14.444, 8.684], [-4.646, 17.884, 8.684], [2.987, 6.878, 8.684], [1.659, 10.317, 8.684], [0.332, 13.757, 8.684], [-0.996, 17.196, 8.684], [-7.964, 8.942, 8.684], [-5.973, 21.323, 8.684], [3.982, 13.069, 8.684], [-2.987, 4.815, 8.684], [-5.973, 9.63, 7.0], [-7.301, 13.069, 7.0], [-8.628, 16.508, 7.0], [0.332, 2.064, 7.0], [-0.996, 5.503, 7.0], [-2.323, 8.942, 7.0], [-3.65, 12.381, 7.0], [-4.978, 15.82, 7.0], [-6.305, 19.259, 7.0], [1.327, 8.254, 7.0], [0.0, 11.693, 7.0], [-1.327, 15.132, 7.0], [-2.655, 18.571, 7.0], [-9.624, 10.317, 7.0], [3.65, 11.005, 7.0], [2.323, 14.444, 7.0], [-4.646, 6.19, 7.0]]}, "structure_after_dft": {"cell_A": [[5.642, 11.693, 0.0], [-11.283, 11.693, 0.0], [0.0, 0.0, 29.074]], "symbols": ["Se", "Se", "Pd", "Pd", "Se", "Se", "Se", "Se", "Pd", "Pd", "Se", "Se", "Se", "Se", "Pd", "Pd", "Se", "Se", "Se", "Se", "Pd", "Pd", "Se", "Se", "Se", "Se", "Pd", "Pd", "Se", "Se", "Se", "Se", "Pd", "Pd", "Se", "Se", "Te", "Te", "Te", "Te", "Te", "Te", "Te", "Te", "Te", "Te", "Te", "Te", "Te", "Te", "Te", "Te", "Te", "V", "V", "V", "V", "V", "V", "V", "V", "V", "V", "V", "V", "V", "V", "V", "V", "V", "Te", "Te", "Te", "Te", "Te", "Te", "Te", "Te", "Te", "Te", "Te", "Te", "Te", "Te", "Te", "Te", "Te", "Te", "Te", "Te", "Te", "Te", "Te", "Te", "Te", "Te", "Te", "Te", "Te", "Te", "Te", "Te", "Te", "Te", "V", "V", "V", "V", "V", "V", "V", "V", "V", "V", "V", "V", "V", "V", "V", "V", "V", "Te", "Te", "Te", "Te", "Te", "Te", "Te", "Te", "Te", "Te", "Te", "Te", "Te", "Te", "Te", "Te", "Te"], "positions_A": [[-5.488, 6.552, 22.064], [-3.928, 9.489, 21.936], [-3.33, 7.262, 21.154], [-0.484, 10.177, 21.108], [-2.712, 10.893, 20.432], [-1.136, 7.961, 20.334], [-5.574, 12.398, 21.897], [-4.021, 15.298, 21.995], [-3.342, 13.104, 21.198], [-0.482, 16.023, 21.303], [-2.71, 16.706, 20.592], [-1.1, 13.815, 20.527], [-5.632, 18.229, 21.855], [-4.018, 21.164, 21.982], [-3.37, 18.932, 21.274], [-0.517, 21.851, 21.189], [-2.76, 22.486, 20.433], [-1.134, 19.595, 20.574], [0.062, 0.7, 21.835], [1.693, 3.629, 21.759], [2.279, 1.374, 21.065], [5.113, 4.3, 21.053], [2.923, 4.98, 20.207], [4.502, 2.049, 20.336], [0.133, 6.539, 21.77], [1.745, 9.437, 21.767], [2.319, 7.229, 20.924], [5.116, 10.162, 21.041], [2.915, 10.877, 20.268], [4.562, 7.928, 20.232], [0.159, 12.368, 21.948], [1.77, 15.309, 21.925], [2.321, 13.096, 21.073], [5.128, 16.023, 20.998], [2.876, 16.729, 20.35], [4.529, 13.78, 20.274], [-6.339, 7.624, 16.98], [-7.628, 11.076, 17.019], [-8.994, 14.484, 17.108], [-0.038, 0.044, 17.117], [-1.407, 3.515, 17.06], [-2.73, 6.952, 17.036], [-4.048, 10.375, 16.998], [-5.302, 13.817, 17.012], [-6.654, 17.248, 17.081], [0.927, 6.261, 17.114], [-0.402, 9.709, 17.064], [-1.735, 13.127, 16.998], [-3.018, 16.568, 16.981], [-4.325, 20.006, 17.09], [3.258, 8.991, 17.082], [1.912, 12.469, 17.074], [0.592, 15.889, 17.054], [-4.346, 8.308, 15.308], [-5.663, 11.768, 15.306], [-7.008, 15.177, 15.394], [-9.338, 12.426, 15.401], [0.642, 4.168, 15.433], [-0.694, 7.612, 15.385], [-2.035, 11.039, 15.33], [-3.349, 14.506, 15.291], [-4.688, 17.968, 15.36], [2.941, 6.894, 15.424], [1.617, 10.378, 15.404], [0.279, 13.818, 15.35], [-1.019, 17.235, 15.312], [-8.014, 9.004, 15.344], [-6.002, 21.356, 15.423], [3.961, 13.09, 15.419], [-3.056, 4.872, 15.359], [-6.013, 9.673, 13.667], [-7.357, 13.123, 13.707], [-8.668, 16.539, 13.745], [0.298, 2.102, 13.751], [-1.007, 5.524, 13.74], [-2.322, 8.962, 13.679], [-3.666, 12.415, 13.649], [-5.034, 15.881, 13.696], [-6.362, 19.306, 13.736], [1.314, 8.282, 13.746], [-0.007, 11.722, 13.703], [-1.339, 15.166, 13.65], [-2.696, 18.62, 13.683], [-9.678, 10.366, 13.723], [3.63, 11.029, 13.75], [2.318, 14.464, 13.725], [-4.66, 6.22, 13.659], [-6.305, 7.566, 10.404], [-7.633, 11.005, 10.404], [-8.96, 14.444, 10.404], [0.0, 0.0, 10.404], [-1.327, 3.439, 10.404], [-2.655, 6.878, 10.404], [-3.982, 10.317, 10.404], [-5.31, 13.757, 10.404], [-6.637, 17.196, 10.404], [0.996, 6.19, 10.404], [-0.332, 9.63, 10.404], [-1.659, 13.069, 10.404], [-2.987, 16.508, 10.404], [-4.314, 19.947, 10.404], [3.319, 8.942, 10.404], [1.991, 12.381, 10.404], [0.664, 15.82, 10.404], [-4.314, 8.254, 8.743], [-5.642, 11.693, 8.743], [-6.969, 15.132, 8.743], [-9.292, 12.381, 8.743], [0.664, 4.127, 8.743], [-0.664, 7.566, 8.743], [-1.991, 11.005, 8.743], [-3.319, 14.444, 8.743], [-4.646, 17.884, 8.743], [2.987, 6.878, 8.743], [1.659, 10.317, 8.743], [0.332, 13.757, 8.743], [-0.996, 17.196, 8.743], [-7.964, 8.942, 8.743], [-5.973, 21.323, 8.743], [3.982, 13.069, 8.743], [-2.987, 4.815, 8.743], [-5.973, 9.63, 7.054], [-7.301, 13.069, 7.054], [-8.628, 16.508, 7.054], [0.332, 2.064, 7.054], [-0.996, 5.503, 7.054], [-2.323, 8.942, 7.054], [-3.65, 12.381, 7.054], [-4.978, 15.82, 7.054], [-6.305, 19.259, 7.054], [1.327, 8.254, 7.054], [0.0, 11.693, 7.054], [-1.327, 15.132, 7.054], [-2.655, 18.571, 7.054], [-9.624, 10.317, 7.054], [3.65, 11.005, 7.054], [2.323, 14.444, 7.054], [-4.646, 6.19, 7.054]]}}], "notes_on_the_results": {"notes": ["in the first cell, the contact's top layer has distorted, by up to 0.07 Å, as in a charge density wave that fits this cell or by the sheet's pull, while the slab's bottom was held flat, so the barriers and the step in the vacuum level include any change that this makes in the contact", "in the second cell, the contact's top layer has distorted, by up to 0.08 Å, as in a charge density wave that fits this cell or by the sheet's pull, while the slab's bottom was held flat, so the barriers and the step in the vacuum level include any change that this makes in the contact"]}, "run_times": ["starting structure from the learned potential PET-MAD, 2 runs (120 to 138 atoms): 35 to 52 s each on 16 vCPUs (AMD EPYC).", "r²SCAN+rVV10 relaxation in our DFT code, 2 runs (120 to 138 atoms): 675 to 970 s each on 60 vCPUs (AMD EPYC).", "r²SCAN+rVV10 single point in our DFT code, 2 runs (120 to 138 atoms): 155 to 719 s each on 60 vCPUs (AMD EPYC, Intel Xeon).", "r²SCAN+rVV10 single points on the whole and its two parts in our DFT code, 2 runs (120 to 138 atoms): 221 to 239 s each on 60 vCPUs (AMD EPYC)."]}